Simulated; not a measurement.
{"formula": "Pd8SnGe2", "space_group": "Immm", "property": "band gap", "method": {"name": "HSE06, without phonons or spin–orbit coupling", "program": "dft", "known_error": "In our tests HSE06 closed several narrow gaps, of up to 0.3 eV, and an optical one of 0.75 eV. A zero can also be false where the real crystal has a lower symmetry."}, "values": {"band_gap_eV": 0.0, "band_gap_with_spin_orbit_eV": null}, "structure": {"cell": {"a": 3.959, "b": 7.104, "c": 12.209}, "sites": [["Pd", "4g", 0, 0.3036, 0], ["Pd", "4i", 0, 0, 0.1487], ["Pd", "8l", 0, 0.2205, 0.3343], ["Sn", "2b", 0, 0.5, 0.5], ["Ge", "4j", 0.5, 0, 0.3223]], "relaxed_in": "r²SCAN", "starting_structure": "a calculated one from the Alexandria database"}, "ground_state": {"method": "r²SCAN", "program": "dft", "energy_above_hull_meV_per_atom": 38, "band_gap_eV": 0.0, "band_gap_with_spin_orbit_eV": 0.0, "magnetic_order": "none"}, "notes_on_the_results": {"notes": ["HSE06 with spin–orbit coupling wasn't run, since so plain a metal would have no gap with it either."]}, "run_times": {"this_property": ["HSE06 single point with band energies (11 atoms, 135 k-points, bands at 12 k-points): 59 s on 16 vCPUs (Intel Xeon)."]}}